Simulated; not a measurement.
{"property": "adsorption energy", "adsorbate": "W(NtBu)2(NMe2)2", "adsorbate_name": "bis(tert-butylimido)bis(dimethylamido)tungsten", "adsorbate_formula": "C12H30N4W", "surface": "α-cristobalite SiO₂(101) with 4.9 single silanols per nm²", "series": ["Adsorption of compounds of W on α-cristobalite SiO₂(101) with 4.9 single silanols per nm², changing the ligands", "Adsorption of W(NtBu)2(NMe2)2 on hydroxylated crystalline oxides, changing the oxide", "Adsorption of W(NtBu)2(NMe2)2 on hydroxylated SiO₂, changing its form and face", "Adsorption of W(NtBu)2(NMe2)2 on the metals, nitrides and oxides that meet in selective deposition, changing the surface", "Adsorption of W(NtBu)2(NMe2)2 on α-cristobalite SiO₂(101), changing how the surface is ended"], "definition": "The energy of the slab with one adsorbate, less those of the relaxed clean slab and the free adsorbate, so that a negative one means binding. It has no zero-point, thermal or spin–orbit term.", "method": "Plane-wave PAW DFT, with a dipole correction and Gaussian smearing of 0.01 eV, extrapolated to none. r²SCAN+rVV10 relaxed the slabs at a cutoff of 570 eV with the Γ point. rev-vdW-DF2, RPBE-D3, HSE06-D3 and ωB97M-V are self-consistent single points on those structures, at 510 eV (570 for ωB97M-V). D3 is the dftd3 library's, with zero damping for RPBE and Becke–Johnson damping for HSE06. The free adsorbate is in a box, at Γ, relaxed from a conformer that the learned potential OrbMol chose. The DFT code's cutoffs are the middle of a smooth edge, and its single points have its search for lower electronic states. The slab's runs have no spin, and that with the adsorbate was tested for a magnetic state.", "slab": "The slab was cut from the bulk crystal, with two sheets of tetrahedra. Its lowest layers are held at the bulk's places, and their cut bonds are capped with H. Its top was annealed with the learned potential PET-MAD-S 1.6, and r²SCAN+rVV10 then chose among several forms. Its cell has 64 O, 32 Si and 16 H, and one adsorbate on one side, which is 0.61 per nm².", "search": "The learned potential PET-MAD with D3 and another learned potential proposed poses from 240 starts and 48 further moves. DFT took a few steps in 11 trials, and went on to relax 5. The search was for the whole molecule, and didn't look for its reactions, whose products may lie much lower. DFT also started from the structure that was found for Mo(NtBu)2(NMe2)2 on the same slab, with its metal replaced. Starts were put in contact, so a barrier may lie between the gas and a structure here.", "known_errors": "Against 14 measured energies of small molecules on hydroxylated silica, r²SCAN+rVV10 failed our check. It missed them by 0.51 eV on average (95% of their mean), mostly binding too strongly, and changes between like cases by 0.30 eV (326%). The other methods' errors in the energies were 83% in rev-vdW-DF2, 78% in RPBE-D3, 101% in HSE06-D3 and 93% in ωB97M-V. All but one of those cases set a powder against the best site of a small patch of glass, which has deep hollows and strained Si. They leave out additions across a Si–O bond, by a rule made after the first results. On quartz, the one crystal, r²SCAN+rVV10's error was 5%. None of those adsorbates had W. In 76 adsorptions of molecules on silicon and, less often, its oxide and nitride, mostly weak ones, the mean differences from our values corrected to CCSD(T) were 8% (0.05 eV) for r²SCAN+rVV10, 10% for rev-vdW-DF2, 12% for ωB97M-V, 15% for RPBE-D3 and 17% for HSE06-D3. In 70 random cases, two searches that were at least as thorough as this one differed by over 0.05 eV in five (by up to 1.2 eV, or about 50%), and in a sixth only one of them found a minimum with the molecule whole. So a lower structure is missed in a few per cent or more. In 25 cases, 1.3 to 2 times the area moved the energy by 0.02 eV on average (1%), and 0.19 at most. In 27 cases on nine crystalline faces, a slab half as thick again moved it by 0.01 eV on average (1%) and 0.08 at most, but on rutile TiO₂(110) the thickness moved it by up to 0.3 eV (12%).", "adsorption_energy_eV": {"r²SCAN+rVV10": -1.16, "rev-vdW-DF2": -0.99, "RPBE-D3": -1.09, "HSE06-D3": -1.19, "ωB97M-V": -1.11}, "agreement": "The 5 functionals agree on the sign. They span 0.20 eV, or 17% of r²SCAN+rVV10's value.", "log10_of_the_desorption_rate_per_s": {"about": "Only an estimate, which takes the binding energy for the barrier. Its prefactor of 1e16 per second is assumed, and could be off by two or three powers of ten. Each 0.1 eV of error in the energy is about another, and r²SCAN+rVV10 mostly binds too strongly, so the true rate is probably higher, and may lie outside the range. A reaction may come first.", "150 °C": {"r²SCAN+rVV10": 2, "range_over_the_functionals": [2, 4]}, "300 °C": {"r²SCAN+rVV10": 6, "range_over_the_functionals": [6, 7]}}, "in_r²SCAN+rVV10": {"geometry": {"about": "A bond here is a distance within 0.4 Å of the sum of two covalent radii, or 0.3 Å with H.", "binding": "No atom of it is within bonding distance of the surface. It accepts 3 hydrogen bonds.", "hydrogen_bonds_ang": [{"surface O–H···N": 1.76}, {"surface O–H···N": 2.04}, {"surface O–H···N": 2.13}], "height_of_its_lowest_C_over_the_outermost_O_ang": 1.15, "its_most_changed_bonds_free_and_adsorbed_ang": {"C–N": [[1.436, 1.455], [1.45, 1.468], [1.45, 1.465], [1.45, 1.463]], "W–N": [[1.965, 1.984], [1.766, 1.751], [1.965, 1.98], [1.766, 1.78]]}, "largest_move_in_the_slab_but_for_H_ang": {"O": 0.39}, "shortest_distance_to_its_periodic_images_ang": 4.55}, "parts_of_the_energy_eV": {"straining_the_slab": 0.33, "straining_the_adsorbate": 0.21, "between_its_periodic_images_without_the_slab": -0.01, "joining_the_two_in_those_shapes": -1.69}, "rVV10's_term_within_the_whole_eV": -0.59, "bader_charges_e": {"net_on_the_adsorbate's_atoms": 0.13, "at_its_closest_bonds_before_and_after": {"adsorbate N (which had bonds to 1 C and 1 W)": [-1.24, -1.23], "surface H (which had bonds to 1 O)": [0.62, 0.63], "adsorbate N (which had bonds to 2 C and 1 W)": [-1.22, -1.22]}}, "dipole_of_the_free_adsorbate_debye": 0.48, "shift_of_the_vacuum_level_on_adsorption_eV": -0.99, "other_relaxed_structures": [{"binding": "No atom of it is within bonding distance of the surface. It accepts 2 hydrogen bonds.", "energy_from_the_same_zero_eV": -1.1}], "structure": {"about": "In Å, from the slab's nearest atom, with z along the outward normal.", "cell_ang": [[12.857, 0.0, 0.0], [-2.052, 12.692, 0.0], [0.0, 0.0, 32.0]], "adsorbate": ["W -1.34 1.14 2.08", "C 1.63 -1.45 2.00", "C 1.62 0.08 2.00", "C 2.60 0.61 0.95", "C 1.99 0.61 3.38", "N 0.27 0.52 1.66", "H 1.35 -1.84 1.02", "H 0.94 -1.84 2.75", "H 2.64 -1.82 2.22", "H 2.55 1.70 0.89", "H 3.62 0.31 1.21", "H 2.37 0.20 -0.04", "H 1.29 0.25 4.13", "H 1.97 1.71 3.38", "H 3.00 0.29 3.65", "C -0.62 2.33 5.81", "C -1.68 1.38 5.24", "C -1.48 -0.03 5.79", "C -3.08 1.89 5.59", "N -1.56 1.35 3.80", "H 0.38 1.99 5.55", "H -0.75 3.34 5.40", "H -0.71 2.39 6.89", "H -2.23 -0.71 5.37", "H -0.49 -0.41 5.53", "H -1.58 -0.03 6.88", "H -3.24 2.89 5.19", "H -3.21 1.93 6.68", "H -3.84 1.23 5.18", "C -2.36 3.94 1.95", "N -1.60 2.91 1.23", "C -0.57 3.53 0.39", "H -2.80 4.65 1.23", "H -3.17 3.49 2.52", "H -1.71 4.50 2.63", "H -1.03 4.23 -0.31", "H -0.03 2.78 -0.17", "H 0.14 4.09 1.01", "C -4.03 0.07 1.89", "N -2.66 -0.21 1.45", "C -2.39 -1.64 1.42", "H -4.21 1.15 1.92", "H -4.21 -0.34 2.90", "H -4.74 -0.37 1.19", "H -1.38 -1.83 1.04", "H -3.11 -2.14 0.76", "H -2.47 -2.09 2.42"], "nearest_atoms_of_the_slab": ["H 0.00 0.00 0.00", "H -3.14 -0.24 -0.54", "H -3.19 2.81 -0.19", "O -2.49 4.81 -2.13", "O -3.89 -0.40 -1.12", "H -0.05 -2.58 -1.02", "O 1.26 1.58 -2.13", "O -3.95 3.13 -0.69", "O -0.13 -0.38 -0.91", "H 2.78 -3.68 -0.50", "O 0.03 4.93 -2.84", "O 0.11 -3.53 -1.12", "O -1.32 1.39 -2.52", "Si 0.03 0.53 -2.23", "O 3.58 -3.17 -0.67", "Si -1.42 5.58 -3.07", "O 1.71 5.90 -1.05", "O 2.39 -1.73 -2.56", "Si -3.72 3.76 -2.16", "O -2.98 -2.43 -2.64", "O 3.78 1.74 -2.83", "Si -3.85 -1.07 -2.59", "Si 1.58 5.30 -2.55", "H 2.59 6.13 -0.74", "O 2.41 3.92 -2.69", "Si 2.31 2.36 -3.08", "Si 3.73 -2.55 -2.16", "O -1.30 7.14 -2.65"]}}, "orbital_levels_from_the_vacuum_eV": {"about": "A thin slab's edges differ from a thick crystal's, and may be those of either face. An empty level within 1.2 eV of the vacuum is left out.", "r²SCAN+rVV10": {"clean_slab_over_the_whole_zone": {"highest_filled": -8.31, "lowest_empty": -1.59}, "free_adsorbate": {"highest_filled": -4.67}, "with_the_adsorbate_on_the_mesh": {"highest_filled": -5.28, "lowest_empty": -1.39, "shares_of_those_on_the_adsorbate": [0.93, 0.96]}}, "HSE06": {"clean_slab_over_the_whole_zone": {"highest_filled": -9.17, "lowest_empty": -1.4}, "free_adsorbate": {"highest_filled": -5.24}, "with_the_adsorbate_on_the_mesh": {"highest_filled": -5.87, "shares_of_those_on_the_adsorbate": [0.94]}}}, "runs_below": "They are those on the slab with its adsorbate, and any that ran out of memory. The references' had like inputs, and are left out with their warnings. The first steps were stopped after six on purpose, which the DFT code can call a failure.", "run_times": ["relaxations with a learned potential, and not DFT (159 atoms): 70 s on one shared H100.", "search for poses with the learned potential PET-MAD-S 1.6.0 and D3 (159 atoms): 3,330 s on 16 vCPUs (AMD EPYC).", "r²SCAN+rVV10 first steps from several poses in the DFT code, 3 runs (159 atoms): 244 to 505 s each on 8 vCPUs (AMD EPYC).", "r²SCAN+rVV10 relaxation, 5 runs (159 atoms): 235 to 583 s each on 8 vCPUs (AMD EPYC, Intel Xeon).", "run in the DFT code that needed more memory, 3 runs: 146 to 498 s each on 8 vCPUs (AMD EPYC).", "r²SCAN+rVV10 single point, 2 runs (159 atoms): 90 to 133 s each on 16 vCPUs (AMD EPYC).", "rev-vdW-DF2 and RPBE single points (159 atoms): 60 s on 8 vCPUs (AMD EPYC).", "HSE06 single point (159 atoms): 384 s on 8 vCPUs (AMD EPYC).", "ωB97M-V single point (159 atoms): 847 s on 16 vCPUs (Intel Xeon)."]}